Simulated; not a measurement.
{"formula": "KCd4P3", "space_group": "R-3m", "property": "dielectric response", "method": {"name": "r²SCAN perturbation theory, at 0 K", "program": "dft", "known_error": "In our tests against measurements, in r²SCAN, electronic permittivities of main-group and closed-shell compounds were typically 4% too high (65 crystals), and static ones from 20 to 40 were 16% off (20, mostly measured at room temperature)."}, "notes": ["In our tests on crystals that have gaps under 1.5 eV and no Pb or Bi, the electronic permittivity was up to 40% off.", "The indices and the reflectance, at normal incidence, hold well below the gap and above the vibrations, and the polarisability is by Clausius and Mossotti's relation. A single permittivity is a mean over directions, and the single index and the reflectance follow from the mean electronic permittivity. The principal indices are listed lowest first, and the birefringence is their spread.", "Tensors have x along a and y in the plane of a and b, and a Born tensor is that of the atom at its site's listed position, with a row for each direction of the field. An element's sites are numbered in the structure's order.", "The listed frequencies are harmonic, at Γ and transverse, with each degenerate set given once. Stability away from Γ wasn't calculated."], "caution": "Some of these results are doubtful; see the notes after them.", "structure": {"cell": {"a": 4.366, "c": 35.675}, "sites": [["K", "3a", 0, 0, 0], ["Cd", "6c", 0, 0, 0.1982], ["Cd", "6c", 0, 0, 0.409], ["P", "3b", 0, 0, 0.5], ["P", "6c", 0, 0, 0.2706]], "relaxed_in": "r²SCAN", "starting_structure": "a measured one from the Crystallography Open Database"}, "values": {"static_permittivity": 26.8, "electronic_permittivity": 10.6, "ionic_permittivity": 16.3, "refractive_index": 3.25, "principal_refractive_indices": [2.689, 3.495, 3.495], "birefringence": 0.806, "reflectance_below_the_gap": 0.28, "electronic_polarisability_Å3_per_formula_unit": 35.7, "static_permittivity_tensor": [[31.0, 0, 0], [0, 31.0, 0], [0, 0, 18.5]], "electronic_permittivity_tensor": [[12.2, 0, 0], [0, 12.2, 0], [0, 0, 7.23]], "born_charges_e": [{"site": "K", "mean": 1.45, "tensor": [[0.96, 0, 0], [0, 0.96, 0], [0, 0, 2.43]]}, {"site": "Cd1", "mean": 2.29, "tensor": [[2.76, 0, 0], [0, 2.76, 0], [0, 0, 1.34]]}, {"site": "Cd2", "mean": 1.81, "tensor": [[2.26, 0, 0], [0, 2.26, 0], [0, 0, 0.92]]}, {"site": "P1", "mean": -4.04, "tensor": [[-5.06, 0, 0], [0, -5.06, 0], [0, 0, -2.01]]}, {"site": "P2", "mean": -2.8, "tensor": [[-2.97, 0, 0], [0, -2.97, 0], [0, 0, -2.47]]}], "infrared_active_frequencies_cm-1": [42, 58, 102, 135, 148, 196, 246, 265], "permittivity_that_each_adds": [2.88, 2.14, 0.29, 0.88, 8.04, 0.36, 0.39, 1.3], "other_optical_frequencies_cm-1": [48, 61, 85, 108, 266, 270], "highest_polar_longitudinal_frequency_cm-1": 295}, "ground_state": {"method": "r²SCAN", "program": "dft", "energy_above_hull_meV_per_atom": 0, "magnetic_order": "none"}, "notes_on_the_results": {"notes": ["The k-mesh may be coarse for the vibrations. It wasn't refined further, since a small error in their forces would change the static permittivity by under 4%.", "The least direct gap is only 0.34 eV in r²SCAN, whose gaps are usually too narrow, so the electronic permittivity and the figures that grow with it may be too large. In our tests r²SCAN's ε∞ was 7% above measurement in GaAs, but 29% in Cu₂O, whose band edge has d states.", "Of the 16.3 that the ions add to the mean permittivity, 8.04 comes from the vibration at 148 cm⁻¹ (kinetic energy 92% P), 2.88 from that at 42 cm⁻¹ (83% Cd and 10% P) and 2.14 from that at 58 cm⁻¹ (85% Cd and 12% P). The polar vibrations' mean frequency, weighted by what each adds and taken over inverse squares, is 77 cm⁻¹.", "The lowest optical vibration's kinetic energy is 83% Cd and 10% P, and the highest one's 84% P and 16% Cd.", "The structure's symmetry forbids piezoelectricity.", "The remaining notes are on the crystal's structure and ground state.", "In r²SCAN, a gap as narrow as this crystal's is often half the real one, or less."]}, "run_times": {"this_property": ["r²SCAN DFPT Γ-point phonons, permittivity and Born charges with their ground state (8 atoms, 242 k-points, further k-points of its own for the field's response): 1.8 min on 16 vCPUs (AMD EPYC)."]}}